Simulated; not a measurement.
{"formula": "LiCrZrS4", "space_group": "Imma", "property": "electric field gradients and quadrupole couplings", "method": {"name": "r²SCAN", "program": "dft", "known_error": "In our tests on 74 crystals, none a known magnet or with a U, 83 quadrupole couplings lay typically 10% from the measured ones, but small ones can be far off, and in four salts with nearly degenerate d orbitals Fe's Mössbauer splittings were mostly 1.6 to 3 times too large."}, "notes": ["The gradients are for atoms at rest. Vzz is the tensor's principal value of largest size. A coupling is the size of eQVzz/h, for the isotope's tabulated quadrupole moment Q (Stone, IAEA, INDC(NDS)-0833, 2021). A site's number counts its element's sites in the structure's order.", "The gradients are those of the magnetic state, whose order, uneven filling of the orbitals or slight distortion can give a site a gradient or an asymmetry that the structure's symmetry forbids. Where it makes a site's atoms differ, the largest is given. An NQR line leaves out the hyperfine field of that order, which would split it.", "The remaining notes are on the crystal's structure and ground state.", "r²SCAN can choose the wrong magnetic order, or give one to a crystal that really has none."], "caution": "The crystal's structure or ground state is in some doubt; see the notes after the results.", "structure": {"cell": {"a": 7.263, "b": 7.448, "c": 10.242}, "sites": [["Li", "4e", 0, 0.25, 0.6342], ["Cr", "4c", 0.25, 0.25, 0.25], ["Zr", "4a", 0, 0, 0], ["S", "8h", 0, 0.0304, 0.2489], ["S", "8i", 0.2427, 0.25, 0.0106]], "relaxed_in": "r²SCAN", "starting_structure": "a calculated one, made by putting other elements into a structure from the Materials Project or the Crystallography Open Database and relaxing it with the learned potential PET-OMat"}, "values": {"sites": {"Li": {"Vzz_1e21_V_per_m2": -0.059, "asymmetry": 0.54, "Vzz_axis": "along b", "isotope": "7Li", "quadrupole_coupling_size_MHz": 0.057, "highest_NQR_line_MHz": 0.03}, "Cr": {"Vzz_1e21_V_per_m2": -1.24, "asymmetry": 0.75, "isotope": "53Cr", "quadrupole_coupling_size_MHz": 4.51, "highest_NQR_line_MHz": 2.46}, "Zr": {"Vzz_1e21_V_per_m2": -2.83, "asymmetry": 0.52, "isotope": "91Zr", "quadrupole_coupling_size_MHz": 12.0, "highest_NQR_line_MHz": 3.44}, "S1": {"Vzz_1e21_V_per_m2": -5.15, "asymmetry": 0.48, "isotope": "33S", "quadrupole_coupling_size_MHz": 8.64, "highest_NQR_line_MHz": 4.48}, "S2": {"Vzz_1e21_V_per_m2": 4.12, "asymmetry": 0.25, "isotope": "33S", "quadrupole_coupling_size_MHz": 6.92, "highest_NQR_line_MHz": 3.5}}}, "ground_state": {"method": "r²SCAN", "program": "dft", "energy_above_hull_meV_per_atom": 11, "magnetic_order": "antiferromagnetic"}, "notes_on_the_results": {"notes": ["The remaining notes are on the crystal's structure and ground state.", "Without a U, the gap in r²SCAN of a compound with moments on an open d shell can be several times too narrow."]}, "run_times": {"this_property": ["r²SCAN single point with electric field gradients (28 atoms, 72 k-points, spin-polarised): 32 s on 16 vCPUs (Intel Xeon)."]}}